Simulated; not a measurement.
{"formula": "Rh3Zn2Ge", "space_group": "P-3m1", "property": "relaxed structure and formation energy", "method": {"name": "r²SCAN", "program": "dft", "known_error": "On alloys and other crystals with few anions or none in our tests, it missed measured formation enthalpies by 0.05 eV per atom and volumes by 1.5% on average. Its competing phases and elements may have used any of our builds. Put on one zero, their energies agreed within 0.13 meV per atom in nine of ten, but about one magnetic run in fifty ended in another state."}, "notes": ["A learned potential took the relaxation's first steps, and DFT finished it. No distortion of lower symmetry was looked for, except any that an order of spins or orbitals brings, so the crystal may be unstable against one.", "The hull is built from a list of measured and predicted phases of these elements, in the same method. Most of those were relaxed by a learned potential and then loosely by DFT, which in a few left the potential's cell as it was.", "In our tests the cohesive energies of 22 transition metals missed by 0.4 eV per atom on average, and a compound carries its elements' errors in proportion.", "The states at the Fermi level are averaged over about 0.1 eV.", "A label such as Rh1 counts that element's sites, in the structure's order.", "The formation energy is relative to fcc Rh, hcp Zn and diamond Ge."], "structure": {"cell": {"a": 4.224, "c": 5.182}, "sites": [["Rh", "1a", 0, 0, 0], ["Rh", "2d", "1/3", "2/3", 0.3481], ["Zn", "2d", "1/3", "2/3", 0.8522], ["Ge", "1b", 0, 0, 0.5]], "relaxed_in": "r²SCAN", "before_relaxation": {"source": "a guess, made by putting other elements into another crystal's structure, and relaxing or resizing it with learned potentials", "space_group": "P-3m1", "cell": {"a": 4.227, "c": 5.184}, "sites": [["Rh", "1a", 0, 0, 0], ["Rh", "2d", "1/3", "2/3", 0.3464], ["Zn", "2d", "1/3", "2/3", 0.8497], ["Ge", "1b", 0, 0, 0.5]]}}, "values": {"formation_energy_eV_per_atom": -0.575, "energy_above_hull_meV_per_atom": 0, "cohesive_energy_eV_per_atom": 4.43, "band_gap_eV": 0.0, "states_at_fermi_level_per_eV_per_atom": 0.22, "unenhanced_sommerfeld_coefficient_mJ_per_K2_per_mol_of_atoms": 0.52, "density_g_per_cm3": 10.62, "volume_Å3_per_atom": 13.35, "magnetic_order": "none", "dimensions_of_bonding": 3, "is_polar": false, "nearest_neighbours_Å": {"Rh–Ge": 2.56, "Rh–Zn": 2.56}, "neighbours": {"Rh1": "6 Zn at 2.56 Å, 2 Ge at 2.59 Å and 6 Rh at 3.03 Å", "Rh2": "3 Ge at 2.56 Å, 5 Zn (1 at 2.57, 1 at 2.61 and 3 at 2.65 Å) and 6 Rh (3 at 2.90 and 3 at 3.03 Å)", "Zn": "8 Rh at 2.56 to 2.65 Å, 3 Zn at 2.88 Å and 3 Ge at 3.05 Å", "Ge": "8 Rh (6 at 2.56 and 2 at 2.59 Å) and 6 Zn at 3.05 Å"}, "lowest_mixture_of_other_formulas": [{"formula": "Rh4Zn3Ge", "space_group": "R-3m", "share_of_atoms": 0.889, "formation_energy_eV_per_atom": -0.561, "structure_is_by_analogy": true}, {"formula": "RhGe", "space_group": "Pnma", "share_of_atoms": 0.111, "formation_energy_eV_per_atom": -0.558, "structure_is_from": "the Materials Project"}], "energy_above_that_mixture_meV_per_atom": -14}, "notes_on_the_results": {"notes": ["Another structure of this formula, one from Alexandria in space group Cmmm, lies 18 meV per atom above the crystal.", "The relaxed crystal is itself among the listed phases, one built by analogy with a form of Mg₂Rh₃Ge.", "No lower state came from starting with parallel spins."]}, "run_times": {"relaxation_and_ground_state": ["The learned potential PET-MAD, first guess at the structure, which DFT may not use (6 atoms): 8 s on 4 vCPUs (AMD EPYC).", "r²SCAN single point, 5 runs (6 atoms): from 6 s (525 k-points, light settings) to 10 s (1,152 k-points) on 4 vCPUs (AMD EPYC), summing to 44 s.", "r²SCAN relaxation (6 atoms, 525 k-points, 5 steps): 14 s on 4 vCPUs (AMD EPYC).", "r²SCAN relaxation (6 atoms, 1,152 k-points, 4 steps): 9 s on 16 vCPUs (AMD EPYC).", "r²SCAN single point with band energies (6 atoms, 486 k-points, bands at 330 k-points): 16 s on 4 vCPUs (AMD EPYC).", "Together these used 7.9 vCPU-minutes."]}}